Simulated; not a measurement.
{"formula": "K2TlAuCl6", "space_group": "P-1", "property": "relaxed structure and formation energy", "method": {"name": "r²SCAN+rVV10", "program": "our DFT code"}, "notes": ["The values with spin–orbit coupling rest on a further run, with no atom moved. All the others leave it out. In our tests on six compounds, our DFT code and VASP differed by 0.01 eV per atom on average in the coupling's effect on the formation energy.", "The hull is built from a list of measured and predicted phases of these elements, in the same method. Most of those were relaxed by a learned potential and then loosely by DFT, which in a few left the potential's cell as it was.", "In our tests the cohesive energies of 22 transition metals missed by 0.4 eV per atom on average, and a compound carries its elements' errors in proportion.", "Without spin–orbit coupling, which lowers free atoms of Tl, Pb, Bi and Po, the cohesive energy is too high.", "A label such as Cl1 counts that element's sites, in the structure's order.", "The formation energy is relative to bcc K, hcp Tl, fcc Au and Cl₂ molecules."], "caution": "Some of these results are doubtful; see the notes after them.", "values": {"formation_energy_eV_per_atom": -1.352, "energy_above_hull_meV_per_atom": 63, "cohesive_energy_eV_per_atom": 2.94, "band_gap_eV": 0.7, "gap_is_direct": false, "least_direct_gap_eV": 1.19, "density_g_per_cm3": 4.1, "volume_Å3_per_atom": 28.03, "magnetic_order": "none", "formation_energy_with_spin_orbit_eV_per_atom": -1.337, "band_gap_with_spin_orbit_eV": 0.62, "least_direct_gap_with_spin_orbit_eV": 1.09, "dimensions_of_bonding": 3, "is_polar": false, "nearest_neighbours_Å": {"Au–Cl": 2.33, "Tl–Cl": 2.55, "K–Cl": 3.16}, "neighbours": {"K": "8 Cl at 3.16 to 3.64 Å [1 more Cl at 4.09 Å]", "Tl": "6 Cl (2 at 2.55, 2 at 2.56 and 2 at 2.84 Å)", "Au": "6 Cl (2 at 2.33, 2 at 2.95 and 2 at 3.01 Å, the nearest two 180° apart)", "Cl1": "1 Tl at 2.55 Å, 1 Au at 2.95 Å and 3 K (1 at 3.22, 1 at 3.32 and 1 at 3.54 Å)", "Cl2": "1 Au at 2.33 Å, 1 Tl at 2.84 Å and 2 K at 3.16 and 3.48 Å", "Cl3": "1 Tl at 2.56 Å, 1 Au at 3.01 Å and 3 K (1 at 3.25, 1 at 3.30 and 1 at 3.64 Å)"}, "lowest_mixture_of_other_formulas": [{"formula": "K3TlCl6", "space_group": "P2_1/c", "share_of_atoms": 0.467, "formation_energy_eV_per_atom": -1.805, "structure_is_by_analogy": true}, {"formula": "KAuCl4", "space_group": "P2_1/c", "share_of_atoms": 0.36, "formation_energy_eV_per_atom": -1.166, "structure_is_from": "the Materials Project"}, {"formula": "Tl2Cl3", "space_group": "Pnma", "share_of_atoms": 0.133, "formation_energy_eV_per_atom": -1.147, "structure_is_from": "the Materials Project"}, {"formula": "Au", "share_of_atoms": 0.04}], "energy_above_that_mixture_meV_per_atom": 63}, "structure": {"cell": {"a": 6.822, "b": 6.888, "c": 7.628, "alpha": 96.4, "beta": 112.96, "gamma": 115.6}, "sites": [["K", "2i", 0.4861, 0.72, 0.2296], ["Tl", "1a", 0, 0, 0], ["Au", "1g", 0, 0.5, 0.5], ["Cl", "2i", 0.0292, 0.2979, 0.8245], ["Cl", "2i", 0.1392, 0.295, 0.3728], ["Cl", "2i", 0.4721, 0.1813, 0.1655]], "relaxed_in": "r²SCAN+rVV10", "before_relaxation": {"source": "a calculated one from the Alexandria database", "space_group": "P-1", "cell": {"a": 7.038, "b": 7.149, "c": 7.694, "alpha": 96.35, "beta": 113.37, "gamma": 114.52}, "sites": [["K", "2i", 0.4699, 0.7111, 0.2234], ["Tl", "1a", 0, 0, 0], ["Au", "1g", 0, 0.5, 0.5], ["Cl", "2i", 0.0376, 0.2905, 0.8239], ["Cl", "2i", 0.1498, 0.3135, 0.3764], ["Cl", "2i", 0.458, 0.1608, 0.1672]]}}, "notes_on_the_results": {"notes": ["DFT reaches this structure both by itself and after a learned potential has taken the relaxation's first steps. No distortion of lower symmetry was looked for, except any that an order of spins or orbitals brings, so the crystal may be unstable against one.", "Through its 6 Cl, Tl shares corners with 6 Au. Through its 6 Cl, Au shares corners with 6 Tl. That count leaves out K.", "Another structure of this formula, one from the Materials Project in space group Fm-3m, lies 39 meV per atom above the crystal.", "No moments survive from a start with parallel spins.", "The band gap is indirect, from the zone-boundary point k = (0.5, 0, 0) to the zone-boundary point k = (0.5, −0.5, 0). The least direct gap lies at a point near k = (0.3, −0.3, 0.13). Here k is in the reciprocal axes of the conventional cell.", "In our tests on compounds of Rh, Ir, Pd, Pt or Au with oxygen or a halogen, so narrow a gap in r²SCAN+rVV10 was typically 45 to 65% narrower than HSE06's, which may itself be too wide."], "on_the_method": {"known_error": "On compounds with a large volume per atom in our tests, it missed measured formation enthalpies by 0.06 eV per atom and volumes by 1.7% on average. Its competing phases and elements may have used any of our builds. Put on one zero, their energies agreed within 0.13 meV per atom in nine of ten, but about one magnetic run in fifty ended in another state."}}, "run_times": {"relaxation_and_ground_state": ["The learned potential PET-MAD, first guess at the structure, which DFT may not use (10 atoms): 19 s on 4 vCPUs (AMD EPYC).", "Our DFT code, r²SCAN+rVV10 single point, 5 runs (10 atoms): from 7 s (36 k-points, spin-polarised) to 25 s (192 k-points) on 16 vCPUs (Intel Xeon), summing to 65 s.", "Our DFT code, r²SCAN+rVV10 single point (10 atoms, 48 k-points): 18 s on 4 vCPUs (Intel Xeon).", "Our DFT code, r²SCAN+rVV10 relaxation, 3 runs (10 atoms): from 12 s (36 k-points, 5 steps) to 17 s (36 k-points, 7 steps) on 16 vCPUs (Intel Xeon), summing to 45 s.", "Our DFT code, r²SCAN+rVV10 single point with band energies, 4 runs (10 atoms, 100 k-points): from 9 s (bands at 31 k-points) to 19 s (bands at 259 k-points) on 16 vCPUs (Intel Xeon), summing to 53 s.", "Our DFT code, r²SCAN+rVV10+SOC single point with band energies (10 atoms, 48 k-points, bands at 14 k-points): 22 s on 16 vCPUs (Intel Xeon).", "Together these used 52 vCPU-minutes."]}}